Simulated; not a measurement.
{"formula": "LaEuZr2O7", "space_group": "Imma", "property": "electric field gradients and quadrupole couplings", "method": {"name": "r²SCAN", "program": "dft", "known_error": "In our tests on 74 crystals, none a known magnet or with a U, 83 quadrupole couplings lay typically 10% from the measured ones, but small ones can be far off, and in four salts with nearly degenerate d orbitals Fe's Mössbauer splittings were mostly 1.6 to 3 times too large."}, "notes": ["The gradients are for atoms at rest. Vzz is the tensor's principal value of largest size. A coupling is the size of eQVzz/h, for the isotope's tabulated quadrupole moment Q (Stone, IAEA, INDC(NDS)-0833, 2021). A site's number counts its element's sites in the structure's order.", "Spin–orbit coupling is left out, which can move the gradients at and beside Eu. In our tests it moved some heavy elements' by next to nothing, and Bi's in Bi₂Se₃ by over half.", "The gradients are those of the magnetic state, whose order, uneven filling of the orbitals or slight distortion can give a site a gradient or an asymmetry that the structure's symmetry forbids. Where it makes a site's atoms differ, the largest is given. An NQR line leaves out the hyperfine field of that order, which would split it.", "The remaining notes are on the crystal's structure and ground state.", "r²SCAN puts Eu's filled 4f levels too high, which narrows the gap of a compound of divalent Eu or closes it, and its volume can be 5% too small. It also binds trivalent Eu too weakly, by about 0.6 eV for each Eu atom beyond its usual error, in our test against measurement.", "Beside the open 4f shell of trivalent Ce, Eu or Yb, the gap in r²SCAN usually opens at the 4f levels, and was 4 to 8 times too narrow in our tests on five oxides.", "r²SCAN can choose the wrong magnetic order, or give one to a crystal that really has none."], "caution": "Some of these results are doubtful; see the notes after them.", "values": {"sites": {"La": {"Vzz_1e21_V_per_m2": -11.9, "asymmetry": 0.0, "Vzz_axis": "towards a neighbouring O", "isotope": "139La", "quadrupole_coupling_size_MHz": 59.5, "highest_NQR_line_MHz": 12.8}, "Eu": {"Vzz_1e21_V_per_m2": null}, "Zr1": {"Vzz_1e21_V_per_m2": 13.3, "asymmetry": 0.08, "isotope": "91Zr", "quadrupole_coupling_size_MHz": 56.6, "highest_NQR_line_MHz": 17.0}, "Zr2": {"Vzz_1e21_V_per_m2": 13.2, "asymmetry": 0.06, "isotope": "91Zr", "quadrupole_coupling_size_MHz": 56.0, "highest_NQR_line_MHz": 16.8}, "O1": {"Vzz_1e21_V_per_m2": -1.27, "asymmetry": 0.88, "isotope": "17O", "quadrupole_coupling_size_MHz": 0.785, "highest_NQR_line_MHz": 0.212}, "O2": {"Vzz_1e21_V_per_m2": -2.86, "asymmetry": 0.81, "isotope": "17O", "quadrupole_coupling_size_MHz": 1.77, "highest_NQR_line_MHz": 0.484}, "O3": {"Vzz_1e21_V_per_m2": 2.27, "asymmetry": 0.7, "isotope": "17O", "quadrupole_coupling_size_MHz": 1.41, "highest_NQR_line_MHz": 0.391}, "O4": {"Vzz_1e21_V_per_m2": 2.58, "asymmetry": 0.84, "isotope": "17O", "quadrupole_coupling_size_MHz": 1.6, "highest_NQR_line_MHz": 0.434}}}, "structure": {"cell": {"a": 7.568, "b": 7.58, "c": 10.718}, "sites": [["La", "4a", 0, 0, 0], ["Eu", "4c", 0.25, 0.25, 0.25], ["Zr", "4b", 0, 0, 0.5], ["Zr", "4d", 0.25, 0.25, 0.75], ["O", "4e", 0, 0.25, 0.1326], ["O", "4e", 0, 0.25, 0.416], ["O", "4e", 0, 0.25, 0.8335], ["O", "16j", 0.2082, 0.0403, 0.6258]], "relaxed_in": "r²SCAN", "starting_structure": "a guess, made by putting other elements into another crystal's structure, and relaxing or resizing it with learned potentials"}, "ground_state": {"method": "r²SCAN", "program": "dft", "energy_above_hull_meV_per_atom": 2, "magnetic_order": "ferromagnetic", "kind_of_order_is_decided_in_this_method": false}, "notes_on_the_results": {"notes": ["In 10²¹ V/m², Vzz comes out as −19.8 (asymmetry 0.12) at Eu. That isn't given as a value, since the f shell isn't half full, and this calculation can't be relied on for which of its orbitals are filled.", "Among the atoms of La, Vzz lies along 2 different directions.", "Where the asymmetry is near 1, Vzz's sign and axis say little.", "The remaining notes are on the crystal's structure and ground state.", "Its Eu has a moment of about 6 μB, which marks it as trivalent, or nearly so. The real trivalent ion has no moment in its ground state, since its orbital moment, which is left out here, cancels its spin. r²SCAN also puts its one empty majority-spin 4f level at or just above the Fermi level, which closes any real gap or makes it far too narrow.", "The magnetic order is undecided, since the lowest states are too close to rank with confidence.", "The gap depends on the order: in r²SCAN and on the same k-points, another state, with opposed spins and no net moment, has a gap that is 0.06 eV wider."]}, "run_times": {"this_property": ["r²SCAN single point with electric field gradients (22 atoms, 128 k-points, spin-polarised): 39 s on 16 vCPUs (Intel Xeon)."]}}